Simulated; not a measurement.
{"formula": "C36H26N8", "space_group": "P-1", "property": "spin–orbit splittings at the band edges", "method": {"name": "r²SCAN with spin–orbit coupling", "program": "dft", "known_error": "In our tests on 11 semiconductors with no atom heavier than tellurium, r²SCAN's split-off energies were typically 5% under the measured ones (in Carrier and Wei, arXiv:cond-mat/0403409), while its gaps are usually too narrow, and its spin splittings have had only one test against measurement (Sakano et al., arXiv:1205.3005)."}, "notes": ["The bands, and so the gap, were made self-consistent with spin–orbit coupling, with no atom moved.", "The crystal has an inversion, which with time reversal keeps every level twofold, so no band's spins are split.", "Coordinates of k are in the reciprocal axes of the conventional cell."], "caution": "The crystal's structure or ground state is in some doubt; see the notes after the results.", "values": {"r²SCAN_gap_without_the_coupling_eV": 1.97, "r²SCAN_gap_with_the_coupling_eV": 1.97, "valence_top_at": "zone-boundary point k = (0, 0, 0.5)", "conduction_bottom_at": "near k = (0.49, −0.5, 0.48)", "valence_spin_splitting_meV": 0, "valence_spin_splitting_coefficient_α_eV_Å": 0, "conduction_spin_splitting_meV": 0, "conduction_spin_splitting_coefficient_α_eV_Å": 0}, "structure": {"cell": {"a": 5.621, "b": 8.481, "c": 14.342, "alpha": 103.97, "beta": 91.34, "gamma": 95.3}, "sites": [["C", "2i", -0.0003, 0.0217, 0.2882], ["C", "2i", 0.0078, 0.8718, 0.0918], ["C", "2i", 0.0173, 0.8966, 0.61], ["C", "2i", 0.0773, 0.3101, 0.5358], ["C", "2i", 0.1417, 0.2346, 0.4425], ["C", "2i", 0.1776, 0.1734, 0.8541], ["C", "2i", 0.1822, 0.0989, 0.757], ["C", "2i", 0.1879, 0.0648, 0.2336], ["C", "2i", 0.1906, 0.9901, 0.1362], ["C", "2i", 0.2168, 0.5649, 0.6593], ["C", "2i", 0.2433, 0.8638, 0.4743], ["C", "2i", 0.3023, 0.5472, 0.1839], ["C", "2i", 0.3248, 0.6507, 0.8346], ["C", "2i", 0.3431, 0.4481, 0.0946], ["C", "2i", 0.3668, 0.5518, 0.7448], ["C", "2i", 0.3989, 0.4403, 0.4968], ["C", "2i", 0.4478, 0.5471, 0.2637], ["C", "2i", 0.4693, 0.6504, 0.9145], ["H", "2i", 0.0092, 0.8152, 0.0155], ["H", "2i", 0.027, 0.5543, 0.6744], ["H", "2i", 0.157, 0.6246, 0.1924], ["H", "2i", 0.1798, 0.7286, 0.8416], ["H", "2i", 0.2311, 0.4489, 0.0321], ["H", "2i", 0.2643, 0.6842, 0.6452], ["H", "2i", 0.3193, 0.2674, 0.8868], ["H", "2i", 0.327, 0.1325, 0.715], ["H", "2i", 0.3296, 0.1577, 0.2673], ["H", "2i", 0.336, 0.0259, 0.0949], ["H", "2i", 0.4002, 0.9085, 0.4416], ["H", "2i", 0.4103, 0.6229, 0.3328], ["H", "2i", 0.4349, 0.727, 0.9842], ["N", "2i", 0.1116, 0.7338, 0.4198], ["N", "2i", 0.2077, 0.9435, 0.5643], ["N", "2i", 0.2416, 0.4424, 0.5699], ["N", "2i", 0.344, 0.3178, 0.4204]], "relaxed_in": "r²SCAN+rVV10", "starting_structure": "a measured one from the Crystallography Open Database"}, "ground_state": {"method": "r²SCAN+rVV10", "program": "dft", "energy_above_hull_meV_per_atom": 199, "magnetic_order": "none"}, "notes_on_the_results": {"notes": ["Without the coupling, neither edge is a threefold level that lies clear of the other bands, so no split-off energy is given.", "The remaining notes are on the crystal's structure and ground state.", "In our tests on crystals of molecules, so narrow a gap in r²SCAN+rVV10 was typically 25 to 40% narrower than HSE06's, which may itself be too narrow."]}, "run_times": {"this_property": ["r²SCAN single point, 2 runs (70 atoms): 15 s (24 k-points) and 46 s (64 k-points) on 16 vCPUs (Intel Xeon).", "r²SCAN single point with band energies, 3 runs (70 atoms, 24 k-points): from 25 s (bands at 15 k-points) to 48 s (bands at 103 k-points) on 16 vCPUs (Intel Xeon), summing to 1.9 min.", "r²SCAN+SOC single point with band energies (70 atoms, 24 k-points, with a search for the band edges over many further k-points): 40 s on 16 vCPUs (Intel Xeon).", "Together these used 57 vCPU-minutes."]}}